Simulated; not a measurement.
{"formula": "LaMgZn", "space_group": "Pmma", "property": "orbital make-up of the electronic states", "method": {"name": "r²SCAN, with Löwdin's projections of the states", "program": "our DFT code", "known_error": "In our tests on 61 crystals, our DFT code and VASP agreed within 0.05 eV on a centre and 1 point on a share nine times in ten, but another choice of orbitals often changes a share by 10 to 60% of itself, and typically moves a centre by 0.1 eV, or by 0.3 for an early metal's d and 0.7 for a metal's p."}, "notes": ["Our DFT code projects the states on free atoms' orbitals, made orthogonal by Löwdin's method, and our own script averages over energy, so counts and shares are approximate.", "A shell's centre is the mean energy of the middle 80% of its filled states, over all its element's atoms, and its marks are the means around their 10% and 90% points. Its count includes its share of the bonds, so a formally empty shell has one too.", "In our tests against measurement (in arXiv:1505.05245 and arXiv:2007.11150), r²SCAN put the d states of Zn and Cd 1.6 to 3.2 eV too high.", "Energies are from the Fermi level, and states are counted down to −12 eV, or −17 for La 5d and Zn 3d. A shell may have gaps between its marks, so its centre is a mean and needn't be a level. Weight in a distant band can pull a mark far out, and the centre too.", "Densities of states are of both spins, and are converged to about 5%, except beside narrow peaks and in dips. Those at the Fermi level are averaged over about 0.1 eV, so beside a steep edge they take in its tail.", "The rest of the states lies in shells that aren't named, such as most elements' outer s, or in no orbital, as between the atoms. Most metals' empty p shells aren't projected on, so their neighbours' counts and shares take in part of that weight.", "The d shell of La is wide enough to take in part of the neighbours' states, so its weight in the filled states and at the Fermi level can be too high.", "The f shell of La is empty in the free atom, so its count is mixed in from other states, and its weight in the filled states and at the Fermi level depends much on the projection."], "values": {"filled_shells": {"La 5d": {"electrons_per_atom": 3.0, "centre_eV": -1.57, "lower_mark_eV": -4.2, "upper_mark_eV": -0.2}, "La 4f": {"electrons_per_atom": 0.2, "centre_eV": -0.9, "lower_mark_eV": -3.4, "upper_mark_eV": -0.1}, "Zn 3d": {"electrons_per_atom": 9.9, "centre_eV": -7.26, "lower_mark_eV": -7.4, "upper_mark_eV": -7.1}}, "states_at_the_fermi_level_per_eV_per_atom": 0.72, "mean_states_per_eV_per_atom_in_ranges_from_the_fermi_level": {"−1.5 to 0 eV": 0.68, "−0.3 to 0 eV": 0.8, "0 to 0.3 eV": 0.77, "0 to 1.5 eV": 0.73}, "shares_at_the_fermi_level_percent": {"La 5d": 59, "La 4f": 6, "Zn 3d": 1, "the rest": 35}, "states_at_the_fermi_level_per_eV_per_atom_of_its_element": {"La 5d": 1.26, "La 4f": 0.13, "Zn 3d": 0.012}}, "structure": {"cell": {"a": 5.049, "b": 3.467, "c": 8.706}, "sites": [["La", "2e", 0.25, 0, 0.2168], ["Mg", "2f", 0.25, 0.5, 0.585], ["Zn", "2f", 0.25, 0.5, 0.9105]], "relaxed_in": "r²SCAN", "starting_structure": "a calculated one from the Alexandria database"}, "ground_state": {"method": "r²SCAN", "program": "our DFT code", "energy_above_hull_meV_per_atom": 69, "magnetic_order": "none"}, "notes_on_the_results": {"notes": ["Within 1.5 eV of the Fermi level the density of states, per eV and atom and averaged over about 0.1 eV, is highest (0.96) at the upper end of that range. Within 1.5 eV of the Fermi level it is lowest (0.36) at −1.45 eV.", "The remaining notes are on the crystal's structure and ground state.", "The crystal lies 69 meV per atom above another structure of this formula, one built by analogy with a form of YMgZn, in space group P-62m."]}, "run_times": {"this_property": ["Our DFT code, r²SCAN single point with density of states (6 atoms, 280 k-points, 1,976-point k-mesh for the density of states): 21 s on 16 vCPUs (Intel Xeon)."]}}